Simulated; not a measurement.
{"formula": "Ni4Zn3In", "space_group": "R-3m", "property": "optical response and colour of a metal", "method": {"name": "r²SCAN", "program": "dft", "known_error": "In our tests on 21 metals, its reflectance near 633 nm missed the measured one by 4 percentage points in the median, but by 19 to 28 in copper, TiN and AuAl₂, and in an earlier test by 38 in VN."}, "notes": ["The spectrum is that of independent particles, without local fields or spin–orbit coupling. The free electrons' damping isn't calculated, but taken as 0.1 eV. The transitions between bands are smeared by 0.1 eV, and their lifetimes, which would smooth peaks and dips, are left out.", "A reflectance is a flat surface's at normal incidence, and the colour is that of its mirror reflection in daylight. They and ε are means over polarisations. The film is free-standing and has that mean ε, and the sunlight is AM1.5G. The sphere is far smaller than the wavelength, and a value for a range is a mean over photon energy. The dip is the lowest clear local minimum from 390 to 750 nm, and its place is only rough.", "The lowest plasmon is taken as the first energy at which ε₁ rises through zero with an ε₂ under 2, or under 5 if that zero is sharp. The strongest peak of energy loss can lie far higher. Over 8 eV ε₁ often grazes zero, so the plasmon can be many eV wide, and another zero could have counted. Its energy hasn't been tested against measurement."], "structure": {"cell": {"a": 4.116, "c": 20.447}, "sites": [["Ni", "6c", 0, 0, 0.1186], ["Ni", "6c", 0, 0, 0.3725], ["Zn", "3a", 0, 0, 0], ["Zn", "6c", 0, 0, 0.2525], ["In", "3b", 0, 0, 0.5]], "relaxed_in": "r²SCAN", "starting_structure": "a calculated one from the Alexandria database"}, "values": {"unscreened_plasma_energy_of_free_electrons_eV": 5.97, "least_unscreened_plasma_energy_over_polarisations_eV": 5.88, "polarisation_of_plasmon_and_onset": "none, as they are those of the mean ε", "lowest_plasmon_eV": 13.48, "interband_onset_eV": null, "reflectance_percent": {"450 nm": 32, "550 nm": 52, "633 nm": 58, "650 nm": 58}, "permittivity_at_633_nm": {"ε1": -6.2, "ε2": 12}, "dip_in_reflectance": {"wavelength_nm": 410, "reflectance_percent": 24}, "interband_ε2": {"0.5 eV": 32, "0.75 eV": 15, "1 eV": 15, "1.25 eV": 17, "1.5 eV": 15, "2 eV": 11, "3 eV": 4.9, "5 eV": 6.2}, "plasmonic_quality_−ε1/ε2_at_633_nm": 0.53, "colour_CIELAB": {"L*": 77, "a*": -1, "b*": 22, "C*": 22}, "sunlight_absorbed_by_an_opaque_piece_percent": 38, "daylight_through_a_10_nm_film_percent": 42, "width_of_hyperbolic_range_eV": 0.0, "absorption_of_a_small_sphere_in_water_um2_per_um3": {"400 to 700 nm": 27, "700 to 1350 nm": 6.4}, "mean_interband_ε2_from_800_to_2500_nm": 17}, "ground_state": {"method": "r²SCAN", "program": "dft", "energy_above_hull_meV_per_atom": 62, "magnetic_order": "none"}, "notes_on_the_results": {"notes": ["The free electrons' plasma energy is 5.97 eV (6.0 across c and 5.9 along c). The mean ε₁ first rises through zero at 2.73 eV, but with an ε₂ of 5.7 that is too damped to count as a plasmon. The lowest zero that is sharp, or has little loss, is the plasmon at 13.48 eV.", "Up to 8 eV, the mean ε₂ of the transitions between bands has local peaks of 23 at 3.8 eV and 8.1 at 6.0 eV. It is already over 1 at 0.3 eV, the lowest energy that is looked at, so no onset is given. A clear window, in which it stays under 1 just above the plasmon, is looked for only where the plasmon lies under 5 eV.", "Between 0.5 and 5 eV, a small sphere of it in water absorbs with its most prominent peak at 2.64 eV, where its cross-section for each volume is 39 μm² per μm³ and ε is −1.0 + 6.1i for the polarisation that absorbs most. By 5 eV that cross-section has risen further, to 77. The sphere's plasmon needs ε₁ near −3.5 and a small ε₂.", "From 5.82 eV to 5.98 eV, ε₁ is negative for one polarisation and positive for another. But to count as hyperbolic it has to be larger in size than ε₂ in both, and no such range is 0.05 eV wide. Within that stretch it comes nearest at 5.88 eV, where ε is 0.20 + 7.7i across c and −0.42 + 8.6i along c."]}, "run_times": {"this_property": ["r²SCAN single point with independent-particle optics (8 atoms, 784 k-points, 116 bands, k·p interpolation between the k-points): 89 s on 4 vCPUs (AMD EPYC)."]}}